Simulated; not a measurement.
{"formula": "LaCo2SnN", "space_group": "Cmcm", "property": "orbital make-up of the electronic states", "method": {"name": "r²SCAN, with Löwdin's projections of the states", "program": "our DFT code", "known_error": "In our tests on 61 crystals, our DFT code and VASP agreed within 0.05 eV on a centre and 1 point on a share nine times in ten, but another choice of orbitals often changes a share by 10 to 60% of itself, and typically moves a centre by 0.1 eV, or by 0.3 for an early metal's d and 0.7 for a metal's p."}, "notes": ["Our DFT code projects the states on free atoms' orbitals, made orthogonal by Löwdin's method, and our own script averages over energy, so counts and shares are approximate.", "A shell's centre is the mean energy of the middle 80% of its filled states, over all its element's atoms, and its marks are the means around their 10% and 90% points. Its count includes its share of the bonds, so a formally empty shell has one too.", "What a shell has below the lowest energy that is counted, as in the 2s bands of N, O and F, is left out, so its count can be short.", "Energies are from the Fermi level, and states are counted down to −12 eV, or −17 for Sn 5s. A shell may have gaps between its marks, so its centre is a mean and needn't be a level. Weight in a distant band can pull a mark far out, and the centre too.", "Densities of states are of both spins, and are converged to about 5%, except beside narrow peaks and in dips. Those at the Fermi level are averaged over about 0.1 eV, so beside a steep edge they take in its tail.", "The rest of the states lies in shells that aren't named, such as most elements' outer s, or in no orbital, as between the atoms. Most metals' empty p shells aren't projected on, so their neighbours' counts and shares take in part of that weight.", "The d shell of La is wide enough to take in part of the neighbours' states, so its weight in the filled states and at the Fermi level can be too high.", "The f shell of La is empty in the free atom, so its count is mixed in from other states, and its weight in the filled states and at the Fermi level depends much on the projection.", "These states are calculated without spin–orbit coupling, which would split Sn 5p.", "The remaining notes are on the crystal's structure and ground state.", "r²SCAN can give a metal moments that are too large, or that the real one lacks, and can choose the wrong order.", "r²SCAN puts the magnetic metals Cr, Fe and Co too low in energy beside many of their compounds, so this crystal's energy above the hull may be too high."], "values": {"filled_shells": {"La 5d": {"electrons_per_atom": 2.0, "centre_eV": -2.93, "lower_mark_eV": -6.7, "upper_mark_eV": -0.6}, "La 4f": {"electrons_per_atom": 0.2, "centre_eV": -2.14, "lower_mark_eV": -5.3, "upper_mark_eV": -0.3}, "Co 3d": {"electrons_per_atom": 7.7, "centre_eV": -2.25, "lower_mark_eV": -4.7, "upper_mark_eV": -0.7}, "Sn 5s": {"electrons_per_atom": 1.4, "centre_eV": -8.14, "lower_mark_eV": -9.2, "upper_mark_eV": -4.6}, "Sn 5p": {"electrons_per_atom": 3.0, "centre_eV": -3.11, "lower_mark_eV": -4.9, "upper_mark_eV": -1.0}, "N 2p": {"electrons_per_atom": 4.0, "centre_eV": -4.86, "lower_mark_eV": -6.2, "upper_mark_eV": -2.0}}, "states_at_the_fermi_level_per_eV_per_atom": 0.4, "mean_states_per_eV_per_atom_in_ranges_from_the_fermi_level": {"−1.5 to 0 eV": 0.8, "−0.3 to 0 eV": 0.45, "0 to 0.3 eV": 0.49, "0 to 1.5 eV": 0.69}, "shares_at_the_fermi_level_percent": {"Co 3d": 57, "La 5d": 13, "Sn 5p": 10, "N 2p": 9, "La 4f": 4, "Sn 5s": 1, "the rest": 6}, "states_at_the_fermi_level_per_eV_per_atom_of_its_element": {"La 5d": 0.26, "La 4f": 0.081, "Co 3d": 0.56, "Sn 5s": 0.019, "Sn 5p": 0.2, "N 2p": 0.18}}, "structure": {"cell": {"a": 4.048, "b": 11.722, "c": 6.971}, "sites": [["La", "4c", 0, 0.4464, 0.25], ["Co", "8f", 0, 0.1462, 0.0587], ["Sn", "4c", 0, 0.7263, 0.25], ["N", "4a", 0, 0, 0]], "relaxed_in": "r²SCAN", "starting_structure": "a calculated one from the Alexandria database"}, "ground_state": {"method": "r²SCAN", "program": "our DFT code", "energy_above_hull_meV_per_atom": 105, "magnetic_order": "antiferromagnetic"}, "notes_on_the_results": {"notes": ["Within 1.5 eV of the Fermi level the density of states, per eV and atom and averaged over about 0.1 eV, is highest (1.43) at −0.95 eV. Within 1.5 eV of the Fermi level it is lowest (0.39) at −0.05 eV."]}, "run_times": {"this_property": ["Our DFT code, r²SCAN single point with density of states (20 atoms, 135 k-points, 960-point k-mesh for the density of states, spin-polarised): 1.7 min on 16 vCPUs (AMD EPYC)."]}}